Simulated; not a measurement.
{"formula": "MnCo2NiN", "space_group": "P4/mmm", "property": "electric field gradients and quadrupole couplings", "method": {"name": "r²SCAN", "program": "our DFT code", "known_error": "In our tests on 74 crystals, none a known magnet or with a U, 83 quadrupole couplings lay typically 10% from the measured ones, but small ones can be far off, and in four salts with nearly degenerate d orbitals Fe's Mössbauer splittings were mostly 1.6 to 3 times too large."}, "notes": ["The gradients are for atoms at rest. Vzz is the tensor's principal value of largest size. A coupling is the size of eQVzz/h, for the isotope's tabulated quadrupole moment Q (Stone, IAEA, INDC(NDS)-0833, 2021).", "The gradient at Ni is less sure than the known error says. In our repeats of gradients over 0.3 × 10²¹ V/m² that passed our other checks, our DFT code's and VASP's sizes differed by over a quarter at 17 of 48 sites of Ni and 12 of 44 of Ir, against 4% of all others.", "The gradients are those of the magnetic state, whose order, uneven filling of the orbitals or slight distortion can give a site a gradient or an asymmetry that the structure's symmetry forbids. Where it makes a site's atoms differ, the largest is given. An NQR line leaves out the hyperfine field of that order, which would split it.", "The remaining notes are on the crystal's structure and ground state.", "r²SCAN can give a metal moments that are too large, or that the real one lacks, and can choose the wrong order."], "caution": "Some of these results are doubtful; see the notes after them.", "values": {"sites": {"Mn": {"Vzz_1e21_V_per_m2": -4.74, "asymmetry": 0.0, "isotope": "55Mn", "quadrupole_coupling_size_MHz": 37.8, "highest_NQR_line_MHz": 11.4}, "Co": {"Vzz_1e21_V_per_m2": 1.81, "asymmetry": 0.45, "Vzz_axis": "at right angles to c", "isotope": "59Co", "quadrupole_coupling_size_MHz": 18.3, "highest_NQR_line_MHz": 3.85}, "Ni": {"Vzz_1e21_V_per_m2": 1.97, "asymmetry": 0.0, "isotope": "61Ni", "quadrupole_coupling_size_MHz": 7.7, "highest_NQR_line_MHz": 3.85}, "N": {"Vzz_1e21_V_per_m2": 0.01}}}, "structure": {"cell": {"a": 3.693, "c": 3.892}, "sites": [["Mn", "1a", 0, 0, 0], ["Co", "2e", 0, 0.5, 0.5], ["Ni", "1c", 0.5, 0.5, 0], ["N", "1b", 0, 0, 0.5]], "relaxed_in": "r²SCAN", "starting_structure": "a calculated one from the Alexandria database"}, "ground_state": {"method": "r²SCAN", "program": "our DFT code", "energy_above_hull_meV_per_atom": 135, "magnetic_order": "ferromagnetic"}, "notes_on_the_results": {"notes": ["By Löwdin's projections, Co's d orbitals hold 7.72 electrons, and dxy + dx²−y² − (dxz + dyz)/2 − dz² is −0.15, with z along the axis of Vzz. These counts move charge from anions to cations, so they compare only between sites with like neighbours, and to about 0.03 electron. A positive imbalance makes Vzz more positive, but uneven p orbitals, which aren't counted, often outweigh it.", "At Mn, Ni and N, a coarser mesh of k-points may change the gradient by up to a quarter, or by 0.04 × 10²¹ V/m² where it is small.", "At N the asymmetry comes out as 0.00, and 14N's coupling and highest NQR line as 0.0047 and 0.0035 MHz. Only Vzz is given as a value, and it shows only that the gradient is near zero, since in a metal so small a one may be mostly the k-mesh's noise."]}, "run_times": {"this_property": ["Our DFT code, r²SCAN single point with electric field gradients (5 atoms, 7,168 k-points, spin-polarised): 23 s on 16 vCPUs (AMD EPYC).", "Our DFT code, r²SCAN single point with electric field gradients (5 atoms, 3,528 k-points, spin-polarised): 76 s on 4 vCPUs (Intel Xeon).", "Our DFT code, r²SCAN single point (5 atoms, 1,600 k-points, spin-polarised): 54 s on 4 vCPUs (Intel Xeon).", "Together these used 15 vCPU-minutes."]}}